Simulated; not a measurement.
{"material": "amorphous SiO₂/largely crystalline HfO₂ with an oxide layer of 75% Tl and 25% Sc", "family": "dipole layers between amorphous silica and largely crystalline hafnia", "design": {"dopant": "Sc", "codopant": "Tl", "share": 75}, "added_cations_1e14_per_cm2": {"Sc": 1.81, "Tl": 5.44}, "method": "Learned potentials made this structure. NEP89 quenched the two films, and PET-MAD relaxed them, and then, with every mass set to 25 u, melted the middle of the stack at 5000 K, held it at 3200 K for 4.5 ps, cooled it to 1400 K in 9 ps and then to 100 K, and relaxed it. r²SCAN at 500 eV (PAW, Γ point, dipole correction) then relaxed it for up to 12 steps, towards 0.12 eV/Å. Atoms tagged 0 stayed where the potentials put them, and those tagged 2 moved as one body. The undoped stacks' and crystalline oxides' values were calculated beforehand in the DFT code, with the same PAW files. A threshold shift is the vacuum step of a blank, which is the same stack with a layer of HfO₂, less this stack's.", "check_against_measurements": "This method missed its check: for six elements, differences between mean shifts were 0.32 V off, where 0.25 was allowed and predicting no change gives 0.44. That supports a large change's direction, and not its size. The other quantities are unchecked. Measured with Sc alone, in other stacks: −0.05 V for a whole film of its oxide, with fixed charge taken out (Adachi et al., ECS Transactions 11(4), 157, 2007). No measured shift was compared for Tl.", "limits": "There is no silicon channel, gate metal or fixed charge, and the layer was put at the interface by hand. The potentials have no explicit long-range electrostatics. PET-MAD's energies favour large dipoles more than r²SCAN's do, so it probably exaggerates differences between layers. The slab's free faces can set its gap. The melt's height is fixed by an assumed volume for each oxide, which the added thickness mostly repeats.", "note": "This is one small glass. Its step scatters from glass to glass by 0.6 to 1.2 V, depending on the layer, so only the mean of many is a prediction. A state's shares are as the DFT code divides it among the atoms, and another division would give other shares.", "zero_of_the_shifts": "The blank only adds HfO₂ to HfO₂, which should shift nothing, yet its vacuum step lies 0.26 ± 0.05 V from that of the stack with no layer, for an unknown cause. So the zero of these shifts is unsure by about that much, and those from the blank were mostly more negative than the measured ones.", "threshold_shift_of_all_cells_V": {"mean": -1.043, "standard_error": 0.072, "cells": 125, "mean_from_the_stack_with_no_layer": -0.776}, "r2SCAN": {"vacuum_step_hafnia_less_silica_eV": -1.515, "slab_gap_eV": 3.024, "highest_filled_state_shares": {"O": 0.72, "Si": 0.04, "Hf": 0.0, "Tl": 0.24, "Sc": 0.0}, "lowest_empty_state_shares": {"O": 0.32, "Si": 0.0, "Hf": 0.07, "Tl": 0.47, "Sc": 0.13}, "threshold_shift_V": -0.004, "largest_force_left_eV_per_angstrom": 0.115, "dopants": {"Sc": {"effective_coordination_number": 4.69, "oxygen_bond_angstrom": 2.043, "share_of_its_oxygens_on_Si": 0.3, "share_of_its_oxygens_on_Hf": 0.7}, "Tl": {"effective_coordination_number": 2.98, "oxygen_bond_angstrom": 2.595, "share_of_its_oxygens_on_Si": 0.44, "share_of_its_oxygens_on_Hf": 0.56}}, "Si_O_Si_bridges": 47, "oxygens_on_one_Si": 3, "O_O_bonds": 0}, "structure_from_the_learned_potentials": {"cell_angstrom": [10.5, 10.5, 29.0], "elements": "O Si O Si O O O Si O O Si Si O O Si Si O Si O Si O O O O O O Si O O Si Si O Si O O O O O O O O O Si O Si Si Si Si O O O O O O O O Si Si O O O O Si Si O O Si O O O O Si O O Hf O Hf O O O O O O O Hf Hf O Hf O O O O O O O O O O O Hf O Hf O O O Hf Hf O Hf O Hf O O O O Hf O O O O O Hf Hf Hf O Hf O Hf O O O O O Hf Hf O Hf Hf Hf O Hf O Hf O O Tl Tl Sc O Sc Tl O Tl O O Tl O Tl", "tags": "10011010111001110001011000111001110010000001100101111000100010110011111012112111111111122212211122222221211122212221212122211111222121122221112211111111111111", "positions_angstrom": [[5.993, 1.365, 12.18], [8.084, 5.656, 6.51], [2.458, 1.23, 7.706], [0.442, 1.858, 12.563], [4.075, 6.018, 9.806], [4.621, 7.228, 5.415], [2.486, 3.011, 9.772], [8.967, 0.831, 7.094], [4.158, 7.032, 12.166], [5.761, 7.97, 10.279], [2.829, 3.353, 11.326], [7.81, 8.662, 6.711], [7.625, 8.585, 8.345], [8.457, 6.776, 10.564], [3.135, 6.292, 11.098], [6.532, 9.112, 9.42], [8.011, 5.58, 8.138], [2.859, 3.557, 5.677], [8.404, 7.239, 6.183], [8.463, 6.856, 12.187], [5.014, 1.647, 7.153], [9.356, 8.155, 12.699], [8.563, 1.805, 10.201], [6.356, 9.006, 6.079], [0.539, 3.223, 7.875], [4.599, 8.04, 7.878], [5.847, 2.596, 11.125], [9.302, 4.382, 10.022], [6.852, 7.075, 12.557], [5.016, 5.669, 5.829], [3.93, 6.607, 8.305], [7.09, 10.038, 10.625], [1.22, 7.448, 9.107], [2.543, 4.914, 11.696], [9.648, 1.973, 6.146], [4.716, 5.544, 7.407], [0.509, 1.38, 10.794], [10.43, 6.488, 8.862], [6.643, 5.344, 5.745], [5.637, 10.237, 8.668], [2.336, 6.854, 8.062], [2.965, 3.714, 7.288], [6.07, 1.26, 8.3], [7.126, 3.587, 11.381], [5.559, 7.809, 11.89], [10.417, 3.417, 6.356], [4.815, 8.59, 6.349], [9.425, 9.743, 12.355], [9.85, 0.458, 8.389], [9.525, 9.824, 10.755], [8.01, 10.348, 12.983], [2.015, 2.434, 12.359], [1.878, 7.192, 10.643], [3.967, 4.629, 5.082], [7.546, 1.38, 7.652], [0.984, 8.976, 8.954], [6.637, 10.401, 12.123], [3.644, 0.997, 6.564], [3.87, 9.921, 6.134], [9.304, 4.615, 6.125], [4.445, 3.259, 11.533], [1.226, 3.705, 5.373], [9.05, 5.842, 9.37], [8.685, 3.236, 10.944], [8.76, 9.914, 6.306], [3.258, 1.998, 5.317], [9.784, 0.721, 9.971], [5.529, 9.296, 12.581], [5.819, 2.198, 9.576], [9.664, 3.001, 12.219], [0.271, 2.394, 14.159], [2.073, 2.758, 8.241], [1.537, 7.793, 20.266], [3.243, 9.09, 22.096], [1.638, 9.089, 18.289], [8.235, 7.827, 20.273], [1.49, 7.976, 22.382], [1.266, 2.75, 20.367], [8.884, 5.396, 20.043], [5.961, 2.04, 17.785], [3.193, 2.502, 18.403], [4.949, 2.627, 20.266], [5.345, 0.151, 19.728], [5.697, 4.587, 16.637], [3.539, 1.053, 19.755], [4.756, 3.828, 18.256], [5.358, 7.759, 20.239], [10.241, 0.063, 23.484], [8.49, 4.16, 23.911], [4.988, 4.16, 23.918], [0.504, 5.615, 15.279], [8.492, 1.354, 23.859], [1.493, 9.414, 23.908], [7.34, 6.503, 17.93], [8.984, 5.577, 12.945], [1.093, 5.374, 19.466], [10.24, 9.09, 22.095], [8.489, 9.412, 23.91], [4.99, 6.603, 23.861], [3.242, 5.31, 23.487], [10.238, 1.313, 21.9], [3.243, 0.059, 23.487], [1.488, 6.604, 23.853], [8.659, 2.517, 20.308], [1.486, 1.356, 23.857], [10.002, 0.566, 19.872], [10.2, 3.796, 19.664], [0.068, 0.203, 12.995], [6.741, 0.061, 23.487], [3.243, 3.84, 22.096], [8.489, 2.724, 22.385], [7.997, 0.187, 19.443], [6.737, 3.841, 22.097], [3.242, 1.313, 21.905], [4.991, 9.411, 23.914], [1.584, 1.55, 17.467], [6.735, 6.564, 21.905], [1.438, 3.218, 16.505], [6.738, 9.092, 22.095], [3.21, 0.067, 17.894], [10.24, 6.562, 21.9], [8.489, 7.976, 22.384], [6.739, 5.309, 23.489], [3.04, 6.362, 19.57], [9.733, 4.452, 17.737], [10.164, 7.083, 19.631], [3.103, 5.196, 17.762], [6.87, 6.014, 19.862], [1.493, 4.162, 23.91], [3.242, 6.563, 21.903], [4.994, 1.354, 23.863], [10.3, 1.875, 18.397], [8.492, 6.601, 23.854], [1.093, 5.094, 17.073], [7.684, 4.691, 17.166], [10.242, 3.838, 22.095], [4.99, 7.973, 22.386], [1.492, 2.724, 22.383], [10.242, 5.31, 23.484], [3.243, 7.819, 18.283], [6.762, 1.845, 19.591], [8.275, 4.152, 15.33], [4.99, 2.723, 22.387], [6.739, 1.315, 21.903], [0.541, 7.198, 17.731], [2.577, 10.149, 10.158], [6.197, 4.567, 13.951], [9.919, 4.27, 14.182], [10.184, 9.17, 19.146], [6.676, 9.189, 19.938], [5.278, 0.05, 16.641], [4.847, 5.337, 19.654], [9.251, 1.032, 15.51], [6.897, 4.021, 18.967], [1.594, 0.218, 19.663], [4.581, 6.917, 16.331], [0.935, 10.259, 16.772], [9.834, 7.861, 15.617]]}, "structure_after_r2SCAN": {"cell_angstrom": [10.5, 10.5, 29.0], "elements": "O Si O Si O O O Si O O Si Si O O Si Si O Si O Si O O O O O O Si O O Si Si O Si O O O O O O O O O Si O Si Si Si Si O O O O O O O O Si Si O O O O Si Si O O Si O O O O Si O O Hf O Hf O O O O O O O Hf Hf O Hf O O O O O O O O O O O Hf O Hf O O O Hf Hf O Hf O Hf O O O O Hf O O O O O Hf Hf Hf O Hf O Hf O O O O O Hf Hf O Hf Hf Hf O Hf O Hf O O Tl Tl Sc O Sc Tl O Tl O O Tl O Tl", "tags": "10011010111001110001011000111001110010000001100101111000100010110011111012112111111111122212211122222221211122212221212122211111222121122221112211111111111111", "positions_angstrom": [[5.984, 1.33, 12.162], [8.084, 5.656, 6.51], [2.458, 1.23, 7.706], [0.558, 1.772, 12.484], [4.072, 6.009, 9.8], [4.621, 7.228, 5.415], [2.513, 3.022, 9.758], [8.967, 0.831, 7.094], [4.164, 7.021, 12.158], [5.782, 7.947, 10.281], [2.901, 3.345, 11.303], [7.81, 8.662, 6.711], [7.625, 8.585, 8.345], [8.51, 6.687, 10.628], [3.14, 6.28, 11.098], [6.529, 9.105, 9.421], [8.011, 5.58, 8.138], [2.859, 3.557, 5.677], [8.404, 7.239, 6.183], [8.484, 6.794, 12.253], [5.014, 1.647, 7.153], [9.334, 8.121, 12.755], [8.618, 1.734, 10.243], [6.356, 9.006, 6.079], [0.539, 3.223, 7.875], [4.599, 8.04, 7.878], [5.899, 2.583, 11.128], [9.323, 4.324, 9.976], [6.856, 6.979, 12.558], [5.016, 5.669, 5.829], [3.93, 6.607, 8.305], [7.106, 10.02, 10.62], [1.22, 7.445, 9.109], [2.554, 4.891, 11.693], [9.648, 1.973, 6.146], [4.716, 5.544, 7.407], [0.582, 1.283, 10.758], [10.43, 6.488, 8.862], [6.643, 5.344, 5.745], [5.637, 10.237, 8.668], [2.336, 6.854, 8.062], [2.965, 3.714, 7.288], [6.07, 1.26, 8.3], [7.211, 3.525, 11.418], [5.591, 7.762, 11.895], [10.417, 3.417, 6.356], [4.815, 8.59, 6.349], [9.442, 9.696, 12.37], [9.85, 0.458, 8.389], [9.54, 9.754, 10.765], [8.048, 10.369, 12.968], [2.135, 2.341, 12.287], [1.876, 7.173, 10.644], [3.967, 4.629, 5.082], [7.546, 1.38, 7.652], [0.984, 8.976, 8.954], [6.665, 10.376, 12.121], [3.644, 0.997, 6.564], [3.87, 9.921, 6.134], [9.304, 4.615, 6.125], [4.518, 3.308, 11.504], [1.226, 3.705, 5.373], [9.064, 5.81, 9.376], [8.758, 3.181, 10.937], [8.76, 9.914, 6.306], [3.258, 1.998, 5.317], [9.818, 0.641, 9.975], [5.594, 9.244, 12.598], [5.865, 2.209, 9.574], [9.801, 2.971, 12.172], [0.451, 2.314, 14.077], [2.073, 2.758, 8.241], [1.973, 6.887, 20.464], [3.681, 8.188, 22.298], [2.092, 8.198, 18.528], [8.674, 6.948, 20.492], [1.929, 7.074, 22.583], [1.669, 1.855, 20.558], [9.304, 4.516, 20.216], [6.346, 1.146, 17.994], [3.603, 1.624, 18.585], [5.38, 1.744, 20.465], [5.782, -0.735, 19.934], [6.086, 3.765, 16.827], [3.979, 0.179, 19.951], [5.178, 2.944, 18.417], [5.825, 6.864, 20.442], [10.68, -0.839, 23.686], [8.928, 3.259, 24.112], [5.427, 3.258, 24.119], [0.921, 4.972, 15.454], [8.931, 0.453, 24.061], [1.931, 8.513, 24.11], [7.75, 5.696, 18.168], [9.015, 5.539, 13.071], [1.484, 4.479, 19.633], [10.679, 8.189, 22.297], [8.928, 8.511, 24.112], [5.429, 5.701, 24.062], [3.681, 4.408, 23.688], [10.676, 0.411, 22.101], [3.681, -0.842, 23.689], [1.926, 5.702, 24.055], [9.087, 1.646, 20.508], [1.925, 0.454, 24.058], [10.453, -0.31, 20.083], [10.613, 2.914, 19.826], [0.13, 0.14, 12.965], [7.179, -0.841, 23.688], [3.682, 2.939, 22.297], [8.928, 1.823, 22.586], [8.436, -0.678, 19.658], [7.175, 2.94, 22.298], [3.681, 0.412, 22.106], [5.43, 8.51, 24.115], [2.007, 0.663, 17.661], [7.174, 5.662, 22.106], [1.775, 2.305, 16.651], [7.177, 8.19, 22.296], [3.654, -0.824, 18.119], [10.679, 5.661, 22.102], [8.928, 7.074, 22.586], [7.178, 4.408, 23.69], [3.43, 5.436, 19.742], [10.108, 3.572, 17.875], [10.58, 6.204, 19.837], [3.452, 4.306, 17.91], [7.264, 5.127, 20.072], [1.932, 3.26, 24.112], [3.68, 5.662, 22.104], [5.433, 0.452, 24.064], [10.736, 0.989, 18.592], [8.93, 5.7, 24.056], [1.438, 4.229, 17.178], [8.062, 3.955, 17.317], [10.68, 2.937, 22.297], [5.429, 7.072, 22.587], [1.931, 1.823, 22.584], [10.68, 4.408, 23.685], [3.681, 6.916, 18.491], [7.194, 0.978, 19.781], [8.613, 3.808, 15.398], [5.428, 1.822, 22.589], [7.178, 0.414, 22.104], [0.948, 6.33, 17.936], [2.645, 10.119, 10.124], [6.549, 4.343, 14.037], [10.127, 4.153, 14.14], [10.619, 8.296, 19.357], [7.135, 8.306, 20.134], [5.761, -0.953, 16.986], [5.239, 4.448, 19.823], [9.717, 0.99, 15.567], [7.308, 3.162, 19.118], [2.037, -0.669, 19.888], [4.68, 5.978, 16.41], [1.391, 9.344, 16.985], [10.277, 7.441, 15.968]]}, "run_times": ["melt and quench of 2 cells with the learned potential PET-MAD, 64 runs (158 atoms): 2,250 to 5,019 s each on 4 vCPUs (AMD EPYC, Intel Xeon).", "r²SCAN relaxation, 125 runs (158 atoms): 89 to 966 s each on 16 vCPUs (AMD EPYC, Intel Xeon).", "HSE06 single point, 4 runs (158 atoms): 521 to 695 s each on 16 vCPUs (AMD EPYC, Intel Xeon)."]}